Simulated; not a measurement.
{"formula": "C8H5BrO4", "space_group": "P-1", "property": "band gap under pressure", "method": {"name": "r²SCAN+rVV10, from cells of slightly less and more volume with the shape and atoms relaxed, at 0 K", "program": "dft", "known_error": "In our tests of r²SCAN on nine mostly stiff crystals without moments, the gap's dE/d ln V was on average 1.0 eV from the measured one and its dE/dP 7 meV per GPa, though a soft crystal's error per GPa can be many times that."}, "notes": ["Its molecules, chains or layers are only weakly bound to one another, so the modulus, and any slope per GPa, is rough.", "The remaining notes are on the crystal's structure and ground state.", "In a crystal of molecules, the gap in r²SCAN+rVV10 was typically 35 to 45% narrower than by G₀W₀ in our tests."], "structure": {"cell": {"a": 4.721, "b": 7.284, "c": 11.918, "alpha": 79.39, "beta": 77.13, "gamma": 73.68}, "sites": [["C", "2i", 0.0394, 0.3138, 0.4], ["C", "2i", 0.0587, 0.154, 0.3348], ["C", "2i", 0.0763, 0.8282, 0.2397], ["C", "2i", 0.0975, 0.9922, 0.801], ["C", "2i", 0.0985, 0.8273, 0.7555], ["C", "2i", 0.2332, 0.9724, 0.3718], ["C", "2i", 0.2456, 0.8104, 0.3239], ["C", "2i", 0.2759, 0.9898, 0.8898], ["H", "2i", 0.0757, 0.7024, 0.2036], ["H", "2i", 0.2345, 0.3919, 0.5], ["H", "2i", 0.3226, 0.1421, 0.9967], ["H", "2i", 0.358, 0.9599, 0.4399], ["H", "2i", 0.3853, 0.6714, 0.3522], ["O", "2i", 0.1882, 0.1484, 0.9395], ["O", "2i", 0.1805, 0.5481, 0.5872], ["O", "2i", 0.2737, 0.2879, 0.4491], ["O", "2i", 0.4888, 0.856, 0.9126], ["Br", "2i", 0.2632, 0.5787, 0.8278]], "relaxed_in": "r²SCAN+rVV10", "starting_structure": "a measured one from the Crystallography Open Database"}, "values": {"gap_slope_with_pressure_meV_per_GPa": -195, "gap_slope_with_log_volume_eV": 2.7, "least_direct_gap_slope_with_log_volume_eV": 1.52, "hydrostatic_bulk_modulus_GPa": 13.8}, "ground_state": {"method": "r²SCAN+rVV10", "program": "dft", "energy_above_hull_meV_per_atom": 200, "band_gap_eV": 3.27, "magnetic_order": "none"}, "notes_on_the_results": {"notes": ["With 2% less and more volume (steps of 0.02 in ln V), and the shape and atoms relaxed, the pressure changes by +0.30 and −0.25 GPa, which is a bulk modulus of 13.8 GPa. Each 1% of volume changes a by 0.37%, b by 0.23% and c by 0.26%, and the angles too.", "The r²SCAN+rVV10 gap changes by −57 meV when squeezed and by +50 meV when stretched, so dE/d ln V is 2.70 eV and dE/dP is −195.2 meV per GPa.", "The least direct gap changes by −31 meV when squeezed and by +30 meV when stretched, so its dE/d ln V is 1.52 eV and its dE/dP is −109.7 meV per GPa.", "The remaining notes are on the crystal's structure and ground state.", "Its volume ends 5% smaller than in the measured structure from which it began. The calculation leaves out thermal and zero-point expansion."]}, "run_times": {"this_property": ["r²SCAN+rVV10 relaxation in a fixed cell, 11 runs (36 atoms, 112 k-points): from 21 s (1 step) to 89 s (4 steps) on 16 vCPUs (Intel Xeon), summing to 11 min.", "r²SCAN+rVV10 single point with band energies, 3 runs (36 atoms, bands at 44 k-points): from 13 s to 14 s (both of those: 24 k-points) on 16 vCPUs (Intel Xeon), summing to 41 s.", "Together these used 3.2 vCPU-hours."]}}